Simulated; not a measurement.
{"material": "amorphous SiO₂/largely crystalline HfO₂ with an oxide layer of 50% Lu and 50% V", "family": "dipole layers between amorphous silica and largely crystalline hafnia", "design": {"dopant": "V", "codopant": "Lu", "share": 50}, "added_cations_1e14_per_cm2": {"Lu": 3.63, "V": 3.63}, "method": "Learned potentials made this structure. NEP89 quenched the two films, and PET-MAD relaxed them, and then, with every mass set to 25 u, melted the middle of the stack at 5000 K, held it at 3200 K for 4.5 ps, cooled it to 1400 K in 9 ps and then to 100 K, and relaxed it. r²SCAN at 500 eV (PAW, Γ point, dipole correction) then relaxed it for up to 12 steps, towards 0.12 eV/Å. Atoms tagged 0 stayed where the potentials put them, and those tagged 2 moved as one body. The undoped stacks' and crystalline oxides' values were calculated beforehand in the DFT code, with the same PAW files. A threshold shift is the vacuum step of a blank, which is the same stack with a layer of HfO₂, less this stack's.", "check_against_measurements": "This method missed its check: for six elements, differences between mean shifts were 0.32 V off, where 0.25 was allowed and predicting no change gives 0.44. That supports a large change's direction, and not its size. The other quantities are unchecked. No measured shift was compared for Lu. No measured shift was compared for V.", "limits": "There is no silicon channel, gate metal or fixed charge, and the layer was put at the interface by hand. The potentials have no explicit long-range electrostatics. PET-MAD's energies favour large dipoles more than r²SCAN's do, so it probably exaggerates differences between layers. The slab's free faces can set its gap. The melt's height is fixed by an assumed volume for each oxide, which the added thickness mostly repeats.", "note": "This is one small glass. Its step scatters from glass to glass by 0.6 to 1.2 V, depending on the layer, so only the mean of many is a prediction. A state's shares are as the DFT code divides it among the atoms, and another division would give other shares.", "zero_of_the_shifts": "The blank only adds HfO₂ to HfO₂, which should shift nothing, yet its vacuum step lies 0.26 ± 0.05 V from that of the stack with no layer, for an unknown cause. So the zero of these shifts is unsure by about that much, and those from the blank were mostly more negative than the measured ones. This layer's mean shift is negative from the blank and positive from the stack with no layer, so the calculation doesn't show which way it moves a threshold.", "threshold_shift_of_all_cells_V": {"mean": -0.132, "standard_error": 0.076, "cells": 128, "mean_from_the_stack_with_no_layer": 0.132}, "r2SCAN": {"vacuum_step_hafnia_less_silica_eV": -0.963, "slab_gap_eV": 2.187, "highest_filled_state_shares": {"O": 0.96, "Si": 0.0, "Hf": 0.04, "Lu": 0.0, "V": 0.0}, "lowest_empty_state_shares": {"O": 0.25, "Si": 0.01, "Hf": 0.03, "Lu": 0.0, "V": 0.71}, "threshold_shift_V": -0.561, "largest_force_left_eV_per_angstrom": 0.068, "dopants": {"Lu": {"effective_coordination_number": 5.2, "oxygen_bond_angstrom": 2.206, "share_of_its_oxygens_on_Si": 0.58, "share_of_its_oxygens_on_Hf": 0.26}, "V": {"effective_coordination_number": 3.66, "oxygen_bond_angstrom": 1.711, "share_of_its_oxygens_on_Si": 0.31, "share_of_its_oxygens_on_Hf": 0.38}}, "Si_O_Si_bridges": 39, "oxygens_on_one_Si": 18, "O_O_bonds": 0}, "structure_from_the_learned_potentials": {"cell_angstrom": [10.5, 10.5, 29.0], "elements": "O Si Si O O O Si O O O O Si O Si Si O Si Si O O O Si Si O O O O O O O O O Si O O O Si Si O O O Si O O O O Si O Si O Si O O O O Si O O Si Si O O Si Si O O Si O Si O O O Hf O O Hf O O Hf O O O Hf Hf Hf O O Hf O O Hf O O Hf O O O Hf O O O O O O Hf Hf O O O O O O O O O O O Hf Hf O O O O O O Hf Hf O O Hf O O Hf Hf Hf O O O O Hf O Hf Hf Hf O O Lu O O O O O V O O O O V Lu O O V O O Lu O V Lu", "tags": "110111100111101011111011101101111001010000000011000001100111110010010000122122112221122122111222111111122111211212221221112122122211222221111221111111111111111111111111", "positions_angstrom": [[1.36, 2.412, 9.444], [1.634, 7.916, 9.163], [0.545, 3.571, 8.647], [0.668, 2.571, 12.049], [0.052, 4.622, 9.753], [3.085, 6.136, 12.648], [5.443, 3.088, 10.816], [4.433, 6.752, 5.06], [5.133, 9.379, 5.556], [8.386, 9.388, 10.384], [4.874, 5.558, 9.266], [10.056, 6.046, 10.385], [5.776, 5.66, 12.826], [8.955, 9.348, 6.696], [5.148, 8.961, 11.302], [5.259, 4.156, 5.116], [3.329, 7.09, 15.972], [8.082, 9.106, 11.989], [1.325, 8.728, 12.701], [5.001, 1.907, 9.781], [6.753, 7.723, 14.749], [8.358, 6.497, 7.95], [2.303, 9.457, 11.657], [8.708, 3.09, 16.011], [4.238, 4.112, 11.227], [4.256, 7.725, 7.497], [8.662, 6.33, 9.543], [10.254, 5.884, 11.968], [6.817, 6.023, 7.874], [5.821, 2.335, 12.199], [7.251, 5.255, 15.772], [8.362, 7.587, 12.336], [5.827, 0.643, 9.205], [9.848, 2.943, 7.673], [9.446, 10.3, 7.91], [3.864, 9.474, 12.216], [4.066, 5.213, 5.494], [0.812, 1.594, 10.744], [5.896, 3.523, 7.526], [5.955, 1.586, 5.601], [10.474, 4.151, 5.383], [6.244, 3.152, 5.98], [1.408, 8.662, 7.734], [2.59, 8.597, 5.493], [10.284, 9.016, 5.771], [8.441, 7.936, 7.27], [5.001, 2.132, 13.621], [9.91, 0.978, 10.252], [6.064, 0.06, 6.214], [7.864, 3.404, 5.794], [1.165, 8.214, 6.2], [2.559, 4.74, 5.046], [1.379, 4.453, 7.55], [7.423, 0.96, 9.241], [1.795, 0.481, 11.397], [1.242, 4.994, 5.998], [0.971, 6.608, 6.029], [2.502, 6.554, 9.053], [10.011, 8.429, 16.47], [8.815, 0.129, 9.42], [5.37, 9.818, 9.993], [6.591, 3.956, 9.98], [9.262, 3.897, 6.458], [3.867, 6.323, 8.287], [2.431, 8.888, 10.155], [5.434, 0.229, 7.714], [4.122, 8.143, 5.899], [0.312, 7.411, 9.882], [6.134, 4.733, 8.588], [9.126, 5.378, 7.1], [7.634, 10.082, 6.057], [3.843, 5.244, 7.093], [8.961, 0.515, 19.77], [5.524, 7.787, 22.137], [5.523, 0.01, 21.944], [2.03, 7.226, 19.258], [9.023, 7.786, 22.136], [7.275, 5.3, 23.898], [8.818, 4.44, 19.994], [7.216, 1.31, 20.274], [9.026, 0.01, 21.944], [0.273, 2.86, 23.948], [9.023, 4.007, 23.525], [5.474, 2.255, 19.464], [4.576, 9.025, 18.403], [3.772, 5.301, 23.898], [9.022, 2.536, 22.136], [5.415, 4.116, 16.365], [3.773, 8.109, 23.95], [7.273, 2.859, 23.954], [6.476, 7.181, 16.698], [0.178, 3.79, 20.249], [2.8, 9.039, 19.609], [9.025, 9.256, 23.527], [0.274, 8.109, 23.95], [0.274, 0.051, 23.901], [3.157, 7.612, 17.527], [2.196, 0.483, 19.554], [10.484, 7.946, 14.984], [6.032, 5.437, 17.847], [3.5, 1.846, 20.386], [7.696, 6.32, 20.185], [0.576, 3.682, 16.601], [0.272, 5.301, 23.898], [2.024, 4.006, 23.525], [9.108, 7.349, 18.992], [3.736, 6.591, 20.231], [5.211, 0.71, 14.271], [7.273, 0.049, 23.901], [1.976, 5.2, 18.527], [1.628, 0.063, 17.701], [9.025, 5.26, 21.941], [8.692, 9.174, 19.332], [2.024, 0.009, 21.944], [5.524, 5.261, 21.942], [5.524, 2.536, 22.138], [6.929, 3.837, 19.936], [5.524, 4.007, 23.525], [7.273, 6.672, 22.425], [0.374, 0.916, 20.351], [5.771, 2.66, 17.586], [0.213, 6.846, 20.191], [2.024, 2.535, 22.136], [4.723, 0.397, 18.818], [3.774, 2.86, 23.951], [3.773, 1.42, 22.426], [0.458, 1.447, 16.983], [7.274, 8.108, 23.952], [2.023, 5.26, 21.942], [2.024, 9.256, 23.526], [0.337, 7.839, 17.783], [4.675, 6.184, 15.902], [0.273, 6.671, 22.424], [5.524, 9.257, 23.527], [0.272, 1.421, 22.425], [2.023, 7.787, 22.134], [3.773, 0.05, 23.902], [3.34, 3.766, 16.524], [5.972, 7.712, 18.795], [2.175, 3.619, 20.016], [9.601, 5.418, 14.845], [7.273, 1.421, 22.427], [3.773, 6.672, 22.424], [5.593, 5.625, 19.741], [8.894, 10.126, 12.922], [0.932, 1.469, 14.734], [5.14, 9.178, 14.402], [5.437, 3.347, 14.567], [4.902, 7.407, 11.015], [9.067, 5.232, 18.08], [2.006, 6.05, 15.815], [10.015, 10.05, 16.203], [8.907, 4.655, 16.232], [1.493, 4.15, 14.011], [1.794, 2.387, 18.523], [3.249, 8.188, 14.834], [6.409, 9.267, 12.291], [1.947, 4.597, 16.858], [0.074, 9.944, 14.044], [5.339, 8.908, 16.558], [4.279, 4.042, 19.635], [1.641, 2.611, 13.536], [3.326, 2.258, 13.326], [8.519, 7.776, 16.958], [0.977, 6.443, 13.601], [9.414, 1.526, 18.148], [4.474, 5.81, 11.807], [7.709, 6.212, 13.689]]}, "structure_after_r2SCAN": {"cell_angstrom": [10.5, 10.5, 29.0], "elements": "O Si Si O O O Si O O O O Si O Si Si O Si Si O O O Si Si O O O O O O O O O Si O O O Si Si O O O Si O O O O Si O Si O Si O O O O Si O O Si Si O O Si Si O O Si O Si O O O Hf O O Hf O O Hf O O O Hf Hf Hf O O Hf O O Hf O O Hf O O O Hf O O O O O O Hf Hf O O O O O O O O O O O Hf Hf O O O O O O Hf Hf O O Hf O O Hf Hf Hf O O O O Hf O Hf Hf Hf O O Lu O O O O O V O O O O V Lu O O V O O Lu O V Lu", "tags": "110111100111101011111011101101111001010000000011000001100111110010010000122122112221122122111222111111122111211212221221112122122211222221111221111111111111111111111111", "positions_angstrom": [[1.398, 2.416, 9.413], [1.641, 7.931, 9.161], [0.545, 3.571, 8.647], [0.718, 2.699, 11.98], [0.051, 4.626, 9.747], [3.123, 6.25, 12.548], [5.464, 3.138, 10.796], [4.433, 6.752, 5.06], [5.133, 9.379, 5.556], [8.376, 9.485, 10.327], [4.873, 5.56, 9.269], [10.057, 6.056, 10.378], [5.811, 5.798, 12.723], [8.955, 9.348, 6.696], [5.174, 9.03, 11.249], [5.259, 4.156, 5.116], [3.396, 7.305, 15.86], [8.115, 9.208, 11.93], [1.351, 8.743, 12.63], [4.994, 1.98, 9.747], [6.853, 7.871, 14.631], [8.358, 6.497, 7.95], [2.325, 9.505, 11.614], [8.787, 3.299, 15.868], [4.267, 4.161, 11.223], [4.256, 7.725, 7.497], [8.666, 6.339, 9.539], [10.241, 5.903, 11.96], [6.817, 6.023, 7.874], [5.902, 2.398, 12.157], [7.329, 5.444, 15.662], [8.44, 7.694, 12.23], [5.84, 0.728, 9.173], [9.848, 2.943, 7.673], [9.446, 10.3, 7.91], [3.889, 9.565, 12.148], [4.066, 5.213, 5.494], [0.811, 1.654, 10.728], [5.896, 3.523, 7.526], [5.955, 1.586, 5.601], [10.474, 4.151, 5.383], [6.244, 3.152, 5.98], [1.408, 8.662, 7.734], [2.59, 8.597, 5.493], [10.284, 9.016, 5.771], [8.441, 7.936, 7.27], [5.076, 2.274, 13.583], [9.895, 1.083, 10.222], [6.064, 0.06, 6.214], [7.864, 3.404, 5.794], [1.165, 8.214, 6.2], [2.559, 4.74, 5.046], [1.379, 4.453, 7.55], [7.432, 1.07, 9.176], [1.725, 0.517, 11.455], [1.242, 4.994, 5.998], [0.971, 6.608, 6.029], [2.518, 6.572, 9.075], [10.092, 8.668, 16.363], [8.812, 0.225, 9.38], [5.412, 9.915, 9.976], [6.626, 3.987, 9.969], [9.262, 3.897, 6.458], [3.867, 6.323, 8.287], [2.42, 8.969, 10.103], [5.434, 0.229, 7.714], [4.122, 8.143, 5.899], [0.323, 7.419, 9.88], [6.134, 4.733, 8.588], [9.126, 5.378, 7.1], [7.634, 10.082, 6.057], [3.843, 5.244, 7.093], [9.071, 0.797, 19.633], [5.627, 8.106, 21.992], [5.626, 0.329, 21.798], [2.115, 7.509, 19.128], [9.126, 8.105, 21.99], [7.378, 5.619, 23.753], [8.904, 4.714, 19.88], [7.323, 1.596, 20.131], [9.129, 0.329, 21.799], [0.376, 3.179, 23.803], [9.126, 4.326, 23.38], [5.574, 2.531, 19.345], [4.659, 9.291, 18.258], [3.876, 5.62, 23.753], [9.124, 2.855, 21.99], [5.48, 4.338, 16.267], [3.876, 8.428, 23.805], [7.376, 3.178, 23.809], [6.57, 7.396, 16.584], [0.269, 4.06, 20.123], [2.883, 9.321, 19.46], [9.128, 9.576, 23.382], [0.377, 8.428, 23.805], [0.377, 0.37, 23.756], [3.241, 7.871, 17.396], [2.318, 0.772, 19.394], [10.558, 8.154, 14.892], [6.142, 5.666, 17.723], [3.599, 2.145, 20.248], [7.791, 6.615, 20.049], [0.639, 3.9, 16.462], [0.375, 5.62, 23.753], [2.127, 4.326, 23.38], [9.2, 7.627, 18.883], [3.828, 6.885, 20.09], [5.298, 0.871, 14.262], [7.376, 0.368, 23.756], [2.065, 5.48, 18.389], [1.753, 0.347, 17.545], [9.128, 5.579, 21.796], [8.798, 9.455, 19.21], [2.127, 0.328, 21.798], [5.627, 5.58, 21.797], [5.627, 2.855, 21.993], [7.024, 4.111, 19.827], [5.627, 4.326, 23.38], [7.376, 6.991, 22.28], [0.486, 1.2, 20.2], [5.901, 2.895, 17.472], [0.308, 7.141, 20.07], [2.127, 2.854, 21.991], [4.771, 0.669, 18.679], [3.877, 3.179, 23.806], [3.876, 1.739, 22.281], [0.546, 1.69, 16.834], [7.377, 8.428, 23.807], [2.126, 5.58, 21.797], [2.127, 9.576, 23.381], [0.434, 8.107, 17.67], [4.746, 6.405, 15.803], [0.376, 6.99, 22.279], [5.627, 9.576, 23.382], [0.375, 1.74, 22.28], [2.126, 8.106, 21.989], [3.876, 0.37, 23.757], [3.419, 3.973, 16.425], [6.037, 7.957, 18.666], [2.264, 3.911, 19.881], [9.696, 5.631, 14.759], [7.376, 1.74, 22.282], [3.876, 6.991, 22.279], [5.68, 5.916, 19.605], [8.923, 10.244, 12.845], [1.023, 1.657, 14.624], [5.234, 9.334, 14.296], [5.508, 3.529, 14.478], [4.915, 7.494, 10.902], [9.151, 5.467, 17.952], [2.089, 6.251, 15.711], [10.102, 10.283, 16.069], [8.979, 4.859, 16.134], [1.596, 4.312, 13.921], [1.884, 2.691, 18.38], [3.32, 8.4, 14.723], [6.441, 9.332, 12.237], [2.018, 4.794, 16.758], [0.152, 10.119, 13.916], [5.45, 9.128, 16.433], [4.382, 4.327, 19.47], [1.731, 2.776, 13.437], [3.41, 2.381, 13.252], [8.608, 8.023, 16.857], [1.003, 6.582, 13.544], [9.51, 1.773, 17.996], [4.502, 5.892, 11.711], [7.782, 6.314, 13.575]]}, "run_times": ["melt and quench of 2 cells with the learned potential PET-MAD, 64 runs (168 atoms): 2,407 to 5,410 s each on 4 vCPUs (AMD EPYC, Intel Xeon).", "r²SCAN relaxation, 128 runs (168 atoms): 108 to 1,601 s each on 16 vCPUs (AMD EPYC, Intel Xeon).", "HSE06 single point, 4 runs (168 atoms): 664 to 1,218 s each on 16 vCPUs (AMD EPYC, Intel Xeon)."]}